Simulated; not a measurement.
{"series": "SiH2Cl2* → SiH2Cl* + Cl* on C54-TiSi₂(111)", "what_changes": "the layer that covers the face", "about": "These values are gathered from the members' own records, and the series may have further members that aren't given here. A pair of members is compared in the methods that have both. The methods disagree on it if two put it in opposite orders, each by more than any stated margin, and it's otherwise too close to tell if one is within that margin. Signs are counted likewise. A percentage is null where the mean size is within the margin. Agreement between methods doesn't show that they're right.", "quantities": [{"quantity": "the top above the free molecule, in eV", "methods_and_checks": ["Plane-wave PAW DFT. rev-vdW-DF2 made the structures and vibrations, from starts that learned potentials proposed, and r²SCAN+rVV10, optB88-vdW and RPBE are single points on those structures. optB88-vdW is close kin to rev-vdW-DF2, so their agreement shows little. RPBE has no dispersion, so it binds large fragments too weakly, to the slab and to each other. A star marks what is adsorbed. Energies are electronic, with no zero-point energy unless they say so. PET-MAD ran with D3 dispersion. A covered cell keeps its whole layer, and no barrier to getting through that is counted. Against 15 barriers of small molecules on Ru, Rh, Ir and NiAl, derived from measurements (three are those of functionals that match molecular beams, one of them RPBE), the mean absolute error was 0.41 eV (46% of the mean size) in rev-vdW-DF2, 0.50 (55%) in r²SCAN+rVV10, 0.35 (39%) in optB88-vdW and 0.16 (18%) in RPBE. On average rev-vdW-DF2 put the 7 from the gas 0.56 eV (77%) too low, the 5 splittings on the surface 0.29 eV (31%) too low and the 3 recombinations 0.28 eV (22%) too high. In rev-vdW-DF2, 29 differences between them of over 0.2 eV (0.87 on average) were 58% off, and 86% had the right sign. So rev-vdW-DF2 missed our pass mark (0.2 eV and 25%, with differences under 50% off and 85% right in sign). RPBE met it. Trends between faces are barely tested. No measured case had a halogen, a precursor or a large ligand, or was on Mo or a silicide. That check is of clean faces. Among spectators only two values were checked, water's binding among O on Ru and CO's barrier to burning among O on Rh (with 0.44 of a layer, against the measured 0.5), and the mean absolute error was 0.18 eV (20% of the mean size) in rev-vdW-DF2, 0.33 (37%) in r²SCAN+rVV10, 0.18 (21%) in optB88-vdW and 0.27 (30%) in RPBE. These are too few for a pass."], "members": [{"member": "none", "note": "On the lowest proposed path DFT couldn't converge this step's saddle, so the barrier is only an estimate, which may be too high or too low.", "rev-vdW-DF2": -0.33, "r²SCAN+rVV10": -0.29, "optB88-vdW": -0.25, "RPBE": 0.47}, {"member": "C6H6*, 3 in the cell, or 1.7 a nm² (C6H6 is benzene, C6H6)", "note": "Its own record lists doubts.", "rev-vdW-DF2": -0.49, "r²SCAN+rVV10": -0.36, "optB88-vdW": -0.59, "RPBE": 0.49}, {"member": "N(CH3)2*, 5 in the cell, or 3.7 a nm²", "note": "Its own record lists doubts. ", "r²SCAN+rVV10": 0.75, "optB88-vdW": 0.58, "RPBE": 1.98}, {"member": "(Cp)*, 7 in the cell, or 3.9 a nm² (Cp is cyclopentadienyl, C5H5)", "note": "On the lowest proposed path DFT couldn't converge this step's saddle, so the barrier is only an estimate, which may be too high or too low. Its own record lists doubts. ", "rev-vdW-DF2": 0.87, "r²SCAN+rVV10": 0.89, "optB88-vdW": 0.67, "RPBE": 1.64}, {"member": "CH3CH(CH3)O*, 6 in the cell, or 4.4 a nm²", "note": "Its own record lists doubts. ", "r²SCAN+rVV10": 1.02, "optB88-vdW": 0.97, "RPBE": 2.46}, {"member": "I*, 8 in the cell, or 5.9 a nm²", "note": "The saddle's mode hardly changes the reacting Si–Cl distance, so it's mainly another motion, such as a turn, a slide or an approach to the slab. Its own record lists doubts.", "rev-vdW-DF2": 0.86, "r²SCAN+rVV10": 0.94, "optB88-vdW": 0.92, "RPBE": 2.15}, {"member": "Br*, 12 in the cell, or 8.8 a nm²", "note": "On the lowest proposed path DFT couldn't converge this step's saddle, so the barrier is only an estimate, which may be too high or too low. Its own record lists doubts. ", "r²SCAN+rVV10": 2.16, "optB88-vdW": 1.85, "RPBE": 3.28}, {"member": "Si*, 12 in the cell, or 8.8 a nm²", "note": "Its own record lists doubts.", "rev-vdW-DF2": 0.44, "r²SCAN+rVV10": 0.5, "optB88-vdW": 0.44, "RPBE": 1.2}, {"member": "Cl*, 14 in the cell, or 10.3 a nm²", "note": "On the lowest proposed path DFT couldn't converge this step's saddle, so the barrier is only an estimate, which may be too high or too low. Its own record lists doubts. ", "rev-vdW-DF2": 2.74, "r²SCAN+rVV10": 3.07, "optB88-vdW": 2.98, "RPBE": 4.27}, {"member": "F*, 21 in the cell, or 15.4 a nm²", "note": "Its own record lists doubts.", "rev-vdW-DF2": 1.24, "r²SCAN+rVV10": 1.22, "optB88-vdW": 1.16, "RPBE": 2.95}]}]}